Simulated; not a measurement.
{"series": "Crystals in Pm-3m with 1 Rh and 1 X in the primitive cell (further candidates)", "what_changes": "the element X, and at times its site or the structure's type", "about": "These values are gathered from the members' own records, and the series may have further members that aren't given here. A pair of members is compared in the methods that have both. The methods disagree on it if two put it in opposite orders, each by more than any stated margin, and it's otherwise too close to tell if one is within that margin. Signs are counted likewise. A percentage is null where the mean size is within the margin. Agreement between methods doesn't show that they're right.", "quantities": [{"quantity": "the mean ρλ at 295 K, in 1e-16 Ω m²", "methods_and_checks": ["Plane-wave PAW DFT, on perfect crystals, each at its functional's own 0 K lattice."], "members": [{"member": "RhBe (space group Pm-3m)", "note": "In HSE06 the program warned of a possible lower state, with a gap or unpaired spins, though true metals can get that warning too. A search of the primitive cell found none.", "r²SCAN": 5.48, "PBEsol": 5.23, "RPBE": 5.51, "r²SCAN with spin–orbit coupling": 5.44, "LAK": 5.64, "TASK": 5.54, "HSE06": 6.23}, {"member": "MgRh (space group Pm-3m)", "note": "In HSE06 the program warned of a possible lower state, with a gap or unpaired spins, though true metals can get that warning too. A search of the primitive cell found none.", "r²SCAN": 7.73, "PBEsol": 7.61, "RPBE": 8.08, "r²SCAN with spin–orbit coupling": 7.77, "LAK": 7.73, "TASK": 7.72, "HSE06": 7.85}, {"member": "TiRh (space group Pm-3m)", "note": "In r²SCAN, PBEsol, RPBE and r²SCAN with spin–orbit coupling the program warned that its phonons hadn't converged with their meshes. Its lattice has imaginary harmonic phonons at 295 K in r²SCAN, PBEsol, RPBE and r²SCAN with spin–orbit coupling, of up to 12i meV. Whether the real crystal keeps this structure wasn't calculated. In HSE06 the program warned of a possible lower state, with a gap or unpaired spins, though true metals can get that warning too. A search of the primitive cell found one 25 meV an atom lower, with moments of up to 0.53 µB. All other HSE06 values here are of the higher state. In HSE06 the lower one's mean ρλ is 8.56e-16 Ω m², or 1.53 times the higher one's. Hybrids tend to overstate metals' magnetism, and no finer mesh was tried, so the real crystal may have no such state.", "r²SCAN": 5.36, "PBEsol": 5.25, "RPBE": 5.51, "r²SCAN with spin–orbit coupling": 5.5, "LAK": 5.42, "TASK": 5.36, "HSE06": 5.61}, {"member": "RhZn (space group Pm-3m)", "note": "In HSE06 the program warned of a possible lower state, with a gap or unpaired spins, though true metals can get that warning too. A search of the primitive cell found none.", "r²SCAN": 7.36, "PBEsol": 7.2, "RPBE": 7.59, "r²SCAN with spin–orbit coupling": 7.31, "LAK": 7.36, "TASK": 7.33, "HSE06": 7.32}], "agreement": {"margin": 0.05, "all methods": {"on_each_member's_sign": {"agree": 4, "disagree": 0}, "on_each_pair's_order": {"agree": 5, "disagree": 1}}, "PBEsol against r²SCAN": {"on_each_member's_sign": {"agree": 4, "disagree": 0}, "on_each_pair's_order": {"agree": 5, "disagree": 0, "too_close_to_tell": 1}, "mean_difference": -0.16, "mean_absolute_difference_as_percent_of_the_mean_size": 2.5, "mean_absolute_difference_in_changes_between_members_as_percent_of_their_mean_size": 5.1}, "RPBE against r²SCAN": {"on_each_member's_sign": {"agree": 4, "disagree": 0}, "on_each_pair's_order": {"agree": 5, "disagree": 0, "too_close_to_tell": 1}, "mean_difference": 0.19, "mean_absolute_difference_as_percent_of_the_mean_size": 2.9, "mean_absolute_difference_in_changes_between_members_as_percent_of_their_mean_size": 11.6}, "r²SCAN with spin–orbit coupling against r²SCAN": {"on_each_member's_sign": {"agree": 4, "disagree": 0}, "on_each_pair's_order": {"agree": 5, "disagree": 1}, "mean_difference": 0.0225, "mean_absolute_difference_as_percent_of_the_mean_size": 1.0, "mean_absolute_difference_in_changes_between_members_as_percent_of_their_mean_size": 7.2}, "LAK against r²SCAN": {"on_each_member's_sign": {"agree": 4, "disagree": 0}, "on_each_pair's_order": {"agree": 6, "disagree": 0}, "mean_difference": 0.055, "mean_absolute_difference_as_percent_of_the_mean_size": 0.8, "mean_absolute_difference_in_changes_between_members_as_percent_of_their_mean_size": 6.0}, "TASK against r²SCAN": {"on_each_member's_sign": {"agree": 4, "disagree": 0}, "on_each_pair's_order": {"agree": 6, "disagree": 0}, "mean_difference": 0.005, "mean_absolute_difference_as_percent_of_the_mean_size": 0.4, "mean_absolute_difference_in_changes_between_members_as_percent_of_their_mean_size": 3.1}, "HSE06 against r²SCAN": {"on_each_member's_sign": {"agree": 4, "disagree": 0}, "on_each_pair's_order": {"agree": 6, "disagree": 0}, "mean_difference": 0.27, "mean_absolute_difference_as_percent_of_the_mean_size": 4.5, "mean_absolute_difference_in_changes_between_members_as_percent_of_their_mean_size": 27.8}}}, {"quantity": "the bulk's mean phonon-limited resistivity at 295 K, in µΩ cm", "methods_and_checks": ["Plane-wave PAW DFT, on perfect crystals, each at its functional's own 0 K lattice. The linearised Boltzmann equation was solved with harmonic phonons and their couplings from density-functional perturbation theory. It leaves out thermal expansion, anharmonicity, defects, and scattering by other electrons or by spins. A mean resistivity is that of the mean conductivity. A mean free path is the Fermi surface's ρλ over the resistivity, unless it's weighted by the current. This method missed its lab check. At room temperature the main method differed from the measured phonon-limited resistivities of 10 compounds by a factor of 1.6 on average (7 too low). Studies of one compound can differ by 70%. It differed from 16 less certain values, most of which include defects' resistance, by a factor of 1.9 on average (15 too low)."], "members": [{"member": "RhBe (space group Pm-3m)", "r²SCAN": 5.98, "PBEsol": 5.94, "RPBE": 6.61, "r²SCAN with spin–orbit coupling": 6.49}, {"member": "MgRh (space group Pm-3m)", "r²SCAN": 4.22, "PBEsol": 4.97, "RPBE": 5.0, "r²SCAN with spin–orbit coupling": 4.39}, {"member": "TiRh (space group Pm-3m)", "note": "In r²SCAN, PBEsol, RPBE and r²SCAN with spin–orbit coupling the program warned that its phonons hadn't converged with their meshes. Its lattice has imaginary harmonic phonons at 295 K in r²SCAN, PBEsol, RPBE and r²SCAN with spin–orbit coupling, of up to 12i meV. Whether the real crystal keeps this structure wasn't calculated."}, {"member": "RhZn (space group Pm-3m)", "r²SCAN": 4.45, "PBEsol": 5.03, "RPBE": 5.62, "r²SCAN with spin–orbit coupling": 5.04}], "agreement": {"margin": 0.05, "all methods": {"on_each_member's_sign": {"agree": 3, "disagree": 0}, "on_each_pair's_order": {"agree": 3, "disagree": 0}}, "PBEsol against r²SCAN": {"on_each_member's_sign": {"agree": 3, "disagree": 0}, "on_each_pair's_order": {"agree": 3, "disagree": 0}, "mean_difference": 0.43, "mean_absolute_difference_as_percent_of_the_mean_size": 9.4, "mean_absolute_difference_in_changes_between_members_as_percent_of_their_mean_size": 44.9}, "RPBE against r²SCAN": {"on_each_member's_sign": {"agree": 3, "disagree": 0}, "on_each_pair's_order": {"agree": 3, "disagree": 0}, "mean_difference": 0.86, "mean_absolute_difference_as_percent_of_the_mean_size": 17.6, "mean_absolute_difference_in_changes_between_members_as_percent_of_their_mean_size": 30.7}, "r²SCAN with spin–orbit coupling against r²SCAN": {"on_each_member's_sign": {"agree": 3, "disagree": 0}, "on_each_pair's_order": {"agree": 3, "disagree": 0}, "mean_difference": 0.423, "mean_absolute_difference_as_percent_of_the_mean_size": 8.7, "mean_absolute_difference_in_changes_between_members_as_percent_of_their_mean_size": 23.9}}}, {"quantity": "the mean resistivity of a 10 nm square line with diffuse walls at 295 K, in µΩ cm", "methods_and_checks": ["Plane-wave PAW DFT, on perfect crystals, each at its functional's own 0 K lattice. Each film or square line is a flawless single crystal at 295 K, with the bulk's bands, and with walls that are assumed to scatter every electron diffusely. Grain boundaries, liners, surface states and confinement are left out, so the narrowest widths only show that model's limit. It's solved in the relaxation-time approximation, in which each state takes the transport time of the nearest patch of the Fermi surface in the bulk's full Boltzmann solution for scattering by phonons. A mean is over 192 evenly spread orientations, as for long grains in series. This model passed its lab check on elemental metals' films. With diffuse faces the main method differed from 16 measured rises in resistivity of thin single-crystal films, of 6 elemental metals and nearly all from one laboratory, by 39% on average (12 too low), where our limit for passing is 50%, and gave about half of the one magnet's. It differed from 12 less certain values by a factor of 1.5 on average. An earlier study of this model missed a stricter limit on more films. Lines are unchecked. No compound has a firm check."], "members": [{"member": "RhBe (space group Pm-3m)", "r²SCAN": 11.3, "PBEsol": 11.1, "RPBE": 12.0, "r²SCAN with spin–orbit coupling": 11.8}, {"member": "MgRh (space group Pm-3m)", "r²SCAN": 11.8, "PBEsol": 12.5, "RPBE": 12.9, "r²SCAN with spin–orbit coupling": 12.0}, {"member": "RhZn (space group Pm-3m)", "r²SCAN": 11.6, "PBEsol": 12.1, "RPBE": 13.0, "r²SCAN with spin–orbit coupling": 12.2}], "agreement": {"margin": 0.2, "all methods": {"on_each_member's_sign": {"agree": 3, "disagree": 0}, "on_each_pair's_order": {"agree": 1, "disagree": 0, "too_close_to_tell": 2}}, "PBEsol against r²SCAN": {"on_each_member's_sign": {"agree": 3, "disagree": 0}, "on_each_pair's_order": {"agree": 2, "disagree": 0, "too_close_to_tell": 1}, "mean_difference": 0.333, "mean_absolute_difference_as_percent_of_the_mean_size": 4.0, "mean_absolute_difference_in_changes_between_members_as_percent_of_their_mean_size": 180.0}, "RPBE against r²SCAN": {"on_each_member's_sign": {"agree": 3, "disagree": 0}, "on_each_pair's_order": {"agree": 2, "disagree": 0, "too_close_to_tell": 1}, "mean_difference": 1.07, "mean_absolute_difference_as_percent_of_the_mean_size": 9.2, "mean_absolute_difference_in_changes_between_members_as_percent_of_their_mean_size": 140.0}, "r²SCAN with spin–orbit coupling against r²SCAN": {"on_each_member's_sign": {"agree": 3, "disagree": 0}, "on_each_pair's_order": {"agree": 1, "disagree": 0, "too_close_to_tell": 2}, "mean_difference": 0.433, "mean_absolute_difference_as_percent_of_the_mean_size": 3.7, "mean_absolute_difference_in_changes_between_members_as_percent_of_their_mean_size": 80.0}}}]}